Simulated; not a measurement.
{"formula": "Mg2PdAu", "space_group": "Fm-3m", "property": "relaxed structure and formation energy", "method": {"name": "r²SCAN", "program": "dft", "known_error": "On alloys and other crystals with few anions or none in our tests, it missed measured formation enthalpies by 0.05 eV per atom and volumes by 1.5% on average. Its competing phases and elements may have used any of our builds. Put on one zero, their energies agreed within 0.13 meV per atom in nine of ten, but about one magnetic run in fifty ended in another state."}, "notes": ["A learned potential took the relaxation's first steps, and DFT finished it. No distortion of lower symmetry was looked for, except any that an order of spins or orbitals brings, so the crystal may be unstable against one.", "The values with spin–orbit coupling rest on a further run, with no atom moved. All the others leave it out.", "The hull is built from a list of measured and predicted phases of these elements, in the same method. Most of those were relaxed by a learned potential and then loosely by DFT, which in a few left the potential's cell as it was.", "In our tests the cohesive energies of 22 transition metals missed by 0.4 eV per atom on average, and a compound carries its elements' errors in proportion.", "The states at the Fermi level are averaged over about 0.1 eV.", "The formation energy is relative to hcp Mg, fcc Pd (ferromagnetic in r²SCAN, unlike the real metal; the moments lower that metal by about 10 meV per Pd atom) and fcc Au.", "The relaxed crystal is itself among the listed phases, one from the Materials Project."], "values": {"formation_energy_eV_per_atom": -0.668, "energy_above_hull_meV_per_atom": 0, "cohesive_energy_eV_per_atom": 3.4, "band_gap_eV": 0.0, "states_at_fermi_level_per_eV_per_atom": 0.3, "unenhanced_sommerfeld_coefficient_mJ_per_K2_per_mol_of_atoms": 0.71, "density_g_per_cm3": 8.84, "volume_Å3_per_atom": 16.54, "magnetic_order": "none", "formation_energy_with_spin_orbit_eV_per_atom": -0.673, "band_gap_with_spin_orbit_eV": 0.0, "states_at_fermi_level_with_spin_orbit_per_eV_per_atom": 0.3, "dimensions_of_bonding": 3, "is_polar": false, "nearest_neighbours_Å": {"Mg–Au": 2.78, "Mg–Pd": 2.78}, "neighbours": {"Mg": "4 Au at 2.78 Å, 4 Pd at 2.78 Å and 6 Mg at 3.21 Å", "Pd": "8 Mg at 2.78 Å and 6 Au at 3.21 Å", "Au": "8 Mg at 2.78 Å and 6 Pd at 3.21 Å"}, "lowest_mixture_of_other_formulas": [{"formula": "Mg4PdAu3", "space_group": "R-3m", "share_of_atoms": 0.667, "formation_energy_eV_per_atom": -0.642, "structure_is_from": "Alexandria"}, {"formula": "MgPd", "space_group": "Pm-3m", "share_of_atoms": 0.333, "formation_energy_eV_per_atom": -0.717, "structure_is_from": "the Materials Project"}], "energy_above_that_mixture_meV_per_atom": -1}, "structure": {"cell": {"a": 6.42}, "sites": [["Mg", "8c", 0.25, 0.25, 0.25], ["Pd", "4a", 0, 0, 0], ["Au", "4b", 0.5, 0.5, 0.5]], "relaxed_in": "r²SCAN", "before_relaxation": {"source": "a calculated one from the Open Quantum Materials Database", "space_group": "Fm-3m", "cell": {"a": 6.475}, "sites": [["Mg", "8c", 0.25, 0.25, 0.25], ["Pd", "4a", 0, 0, 0], ["Au", "4b", 0.5, 0.5, 0.5]]}}, "notes_on_the_results": {"notes": ["Another structure of this formula, one built by analogy with a form of Mg₂PdAg, in space group P4/mmm, lies 3 meV per atom above the crystal, which counts as a tie, and has nearly the same volume.", "No lower state came from starting with parallel spins."]}, "run_times": {"relaxation_and_ground_state": ["The learned potential PET-MAD, first guess at the structure, which DFT may not use (4 atoms): 12 s on 4 vCPUs (AMD EPYC).", "r²SCAN single point, 4 runs (4 atoms): from 4 s (8×8×8 k-mesh, light settings) to 6 s (5×5×5 k-mesh, spin-polarised) on 4 vCPUs (AMD EPYC), summing to 20 s.", "r²SCAN relaxation, 2 runs (4 atoms, 4 steps): 6 s (8×8×8 k-mesh) and 14 s (15×15×15 k-mesh) on 4 vCPUs (AMD EPYC).", "r²SCAN single point with band energies (4 atoms, 9×9×9 k-mesh, bands at 132 k-points): 7 s on 4 vCPUs (AMD EPYC).", "r²SCAN single point with density of states (4 atoms, 13×13×13 k-mesh): 8 s on 4 vCPUs (AMD EPYC).", "r²SCAN+SOC single point with density of states (4 atoms, 13×13×13 k-mesh): 13 s on 16 vCPUs (AMD EPYC).", "Together these used 7.9 vCPU-minutes."]}}